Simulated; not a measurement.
{"property": "core-level binding energies and their shifts (XPS)", "surface": "hydroxylated anatase TiO₂(001), with 4.7 terminal OH per nm²", "species": "MoO2Cl2 (dichlorodioxomolybdenum), adsorbed whole. Its Mo is bonded to 1 O of the surface; 1 of its Cl is bonded to 1 Ti of the surface; 1 of its O is bonded to 1 Ti of the surface. Within the slab 1 Ti–O bond formed.", "structure_from": "r²SCAN+rVV10 in our DFT code relaxed it, after a search with a learned potential. It's the lowest structure found in which the adsorbate stays whole, and its reactions, which may lead lower, weren't searched for. In that functional it lies at -1.28 eV from the clean slab and the free adsorbate.", "series": ["Core levels after adsorption of compounds of Mo on hydroxylated anatase TiO₂(001), with 4.7 terminal OH per nm², changing the ligands", "Core levels after adsorption of MoO2Cl2 on hydroxylated crystalline oxides, changing the oxide", "Core levels after adsorption of MoO2Cl2 on anatase TiO₂(001), changing how the surface is ended"], "slab": "The slab was cut from the bulk crystal, with 4 trilayers, of which the lowest 2 are held. Split water has opened every third row of its Ti–O–Ti bridges, at places that were sought with the learned potential PET-MAD and ranked in r²SCAN+rVV10. Its back has the same ending, which is held too. Here its cell has 12 H, 80 O, 36 Ti, Mo and 2 Cl in all, on 1.28 nm², which makes 0.78 of the added species per nm². The spacing of the opened rows is this cell's, and the slab leaves out the real clean face's reconstruction. One OH in six gives no hydrogen bond.", "definition": "A binding energy is the energy that takes one electron out of that atom's core shell, with the other electrons relaxed and the nuclei held, as in the main line of an X-ray photoelectron spectrum (XPS). It counts from the clean face's vacuum level, with the substrate's own lines held where they are on the clean face, as spectra are aligned in practice. A measured spectrum counts from the sample's Fermi level, and so lies several eV lower, so it's the distances between the lines here, the substrate's included, that compare with one. A shift is this line less the other, so that a positive one is a higher binding energy. Its initial-state part is the change in the depth of the shell's Kohn–Sham level without a hole, and its final-state part is the rest, which is negative where the hole is better screened. Satellites, multiplets and vibrations are left out.", "method": "Plane-wave PAW DFT in VASP 6.6.1, in r²SCAN, HSE06 and PBEsol, all on that one structure, with a cutoff of 450 eV, real-space projectors, Gaussian smearing of 0.05 eV, a shifted 2×2 mesh, and the Coulomb kernel cut off across the vacuum. The PAW files are H, O, Ti_sv, Mo_sv and Cl_GW. Each energy is the difference of two self-consistent total energies, with and without the hole (ΔSCF). The hole is spherical and has no spin, and the rest of the core is frozen. The runs have no spin. The electron leaves the slab. Our own classical correction turns the thin slab, with a hole in every cell, into a thick solid with one hole. It treats the hole as a charge in a layered dielectric (after Komsa and Pasquarello, Phys. Rev. Lett. 110, 095505, 2013), whose permittivity is the slab's own answer to a field in r²SCAN. With a hole the bands' fillings are held, with few or no empty bands, so VASP's warnings of too few bands and of their order are expected. The energy is minimised until a step gains under 3 meV, or for at most 16 steps (twice, if those still gain over 30), in PBEsol from the ground state's orbitals, and then in each other functional from the last one's. That aims at the state which grows out of the ground state, though where the hole pulls an empty level down, electrons can drift into it. HSE06 took one point of that mesh, plus r²SCAN's change from there to the whole mesh. Charges are Bader's, from critic2, and count the hole's own. They're only a rough guide to a shift, since a hole makes its atom's basin swell, and the border between two atoms of one element moves easily. So a species' gain of Bader electrons overstates what the hole draws from the slab, most of all where its atom is bonded to the surface. A bond here is a distance within about 0.4 Å of the sum of two covalent radii.", "scale": "", "known_errors": "Our lab check was on OH, water and small molecules on oxides, half of them on TiO₂. r²SCAN missed 14 measured shifts between two lines of one element in one sample by 0.30 eV on average, or 11% of their mean size (HSE06 by 0.31 eV and PBEsol by 0.29 eV), and by 1.1 at most, and had the right sign in 14 of the 14 of 0.2 eV or more. It missed 4 distances between lines of unlike elements by 0.34 eV on average, or 0.16% (HSE06 by 0.26 eV and PBEsol by 0.53 eV), and by 0.5 at most. That met our own marks. It had no case like this one, with such a species on this sort of substrate, so these values' errors may be larger. A transition metal's own line in a compound is less sure: r²SCAN missed 6 measured shifts of Ti, Cr, Fe and Co between gases by 0.45 eV on average, or 18% (HSE06 by 0.30 eV). The scale of Mo and Ti is set in a metallic crystal, and carries over to other materials less well. On such scales r²SCAN's binding energies of gases were off from measurements by -0.1 to +0.1 eV for Sn, -1.2 to -0.3 eV for Ti, -1.1 to -0.3 eV for Cr, +0.3 to +0.4 eV for Fe and +0.2 to +0.9 eV for Co (at most 0.3%), and no other element was tested. A distance between such a line and another element's has that error too, and shifts between like compounds should be surer. On the molecules by which we chose the PAW files, r²SCAN's shifts differed on average from those of all-electron PySCF, whose whole core relaxes, by 0.17 eV for Mo (3%; 4 molecules; 0.04 eV in the final-state part alone), 0.09 eV for Cl (3%; 7 molecules; 0.03 eV in the final-state part alone), 0.03 eV for O (2%; 8 molecules; 0.05 eV in the final-state part alone) and 0.09 eV for Ti (3%; 3 molecules; 0.10 eV in the final-state part alone). In tests on a few insulators and semiconductors, a line moved by 0.03 eV on average and 0.16 at most with the holes twice as far apart, at the same coverage (21 holes, in PBEsol); by 0.03 eV on average and 0.10 at most with a thicker slab (9 holes, in PBEsol); by 0.01 eV on average and 0.08 at most with a finer k-mesh (15 holes, in PBEsol); by 0.03 eV on average and 0.13 at most with a cutoff of 600 eV and exact projectors (9 holes, in r²SCAN). Between our thin slabs of one compound, the distance of the substrate's own lines from each other varies by up to about 0.4 eV (0.7 in SrTiO₃). No shift of a surface species from a free molecule was checked against measurements, and such a one also has the error of the face's vacuum level. The lines are for this coverage, and include the field of the species in the other cells. In three PBEsol tests outside metals, a quarter of the coverage moved a line by 0.14 to 0.37 eV, or 14 to 27% of the species' change to the vacuum level. A line also depends on its structure: bonds 0.02 Å shorter moved one molecule's Hf 4f by 0.22 eV.", "not_calculated": "The lines of 1 further sort of atom in or beside the species.", "substrate": {"about": "Its own lines are of a hole on one atom near the clean slab's middle, which is only 5 Å under its outermost atoms, moved by their initial-state shifts to the mean of that element's atoms there.", "binding_energy_eV": {"Ti 2p3/2": {"r²SCAN": 463.5, "HSE06": 463.84, "PBEsol": 463.03}, "O 1s": {"r²SCAN": 535.65, "HSE06": 535.76, "PBEsol": 535.69}}, "standard_deviation_of_those_atoms'_levels_in_r²SCAN_eV": {"Ti": 0.06, "O": 0.12}, "electronic_permittivity_in_the_slab's_middle_in_r²SCAN": 5.7, "change_of_the_vacuum_level_from_the_clean_face's_in_r²SCAN_eV": -0.04}, "lines": [{"line": "Mo 3d5/2", "atom": "Mo1", "which_is": "Mo in MoO2Cl2, bonded to 2 O and 2 Cl, and to O of the surface", "atoms_like_it_with_itself": 1, "bond_lengths_ang": {"O": [1.68, 1.75], "Cl": [2.26, 2.5], "surface O": [1.93]}, "height_over_the_clean_face's_outermost_heavy_atom_ang": 1.0, "doubt": "Its energy was slow to settle, probably as electrons drifted into a level that the hole pulls down. So every functional's value may include some or all of that transfer, and a measured line may be split, or lie higher. The functionals differ by over 1 eV, which is far more than usual.", "binding_energy_eV": {"r²SCAN": 238.5, "HSE06": 239.35, "PBEsol": 237.91}, "shifts": [{"from": "free MoO2Cl2's Mo bonded to 2 O and 2 Cl", "eV": {"r²SCAN": -1.12, "HSE06": -0.92, "PBEsol": -1.23}, "initial-state_part_in_r²SCAN_eV": 0.67, "final-state_part_in_r²SCAN_eV": -1.79}], "in_r²SCAN": {"bader_charge_without_and_with_the_hole_e": [2.57, 2.24], "species'_gain_of_bader_electrons_with_the_hole": 0.43, "correction_for_the_hole's_images_already_included_eV": 2.68}}, {"line": "Cl 2p3/2", "atom": "Cl2", "which_is": "Cl in MoO2Cl2, bonded to Mo, and to Ti of the surface", "atoms_like_it_with_itself": 1, "bond_lengths_ang": {"Mo": [2.5], "surface Ti": [2.54]}, "height_over_the_clean_face's_outermost_heavy_atom_ang": 0.9, "binding_energy_eV": {"r²SCAN": 204.65, "HSE06": 204.78, "PBEsol": 204.6}, "shifts": [{"from": "free MoO2Cl2's Cl bonded to Mo", "eV": {"r²SCAN": -1.9, "HSE06": -1.81, "PBEsol": -1.97}, "initial-state_part_in_r²SCAN_eV": -0.45, "final-state_part_in_r²SCAN_eV": -1.45}], "in_r²SCAN": {"bader_charge_without_and_with_the_hole_e": [-0.61, 0.05], "species'_gain_of_bader_electrons_with_the_hole": 0.21, "correction_for_the_hole's_images_already_included_eV": 2.67}}, {"line": "O 1s", "atom": "O3", "which_is": "O in MoO2Cl2, bonded to Mo, and to Ti of the surface", "atoms_like_it_with_itself": 1, "bond_lengths_ang": {"Mo": [1.75], "surface Ti": [2.19]}, "height_over_the_clean_face's_outermost_heavy_atom_ang": 0.5, "binding_energy_eV": {"r²SCAN": 536.85, "HSE06": 536.96, "PBEsol": 536.86}, "shifts": [{"from": "the substrate's own line", "eV": {"r²SCAN": 1.2, "HSE06": 1.21, "PBEsol": 1.18}, "initial-state_part_in_r²SCAN_eV": 0.95, "final-state_part_in_r²SCAN_eV": 0.25}, {"from": "free MoO2Cl2's O bonded to Mo", "eV": {"r²SCAN": -1.54, "HSE06": -1.48, "PBEsol": -1.6}, "initial-state_part_in_r²SCAN_eV": 0.02, "final-state_part_in_r²SCAN_eV": -1.56}], "in_r²SCAN": {"bader_charge_without_and_with_the_hole_e": [-0.94, -0.63], "species'_gain_of_bader_electrons_with_the_hole": 0.28, "correction_for_the_hole's_images_already_included_eV": 2.68}}, {"line": "Cl 2p3/2", "atom": "Cl4", "which_is": "Cl in MoO2Cl2, bonded to Mo", "atoms_like_it_with_itself": 1, "bond_lengths_ang": {"Mo": [2.26]}, "height_over_the_clean_face's_outermost_heavy_atom_ang": 2.9, "binding_energy_eV": {"r²SCAN": 204.96, "HSE06": 205.1, "PBEsol": 204.92}, "shifts": [{"from": "free MoO2Cl2's Cl bonded to Mo", "eV": {"r²SCAN": -1.59, "HSE06": -1.49, "PBEsol": -1.65}, "initial-state_part_in_r²SCAN_eV": -0.2, "final-state_part_in_r²SCAN_eV": -1.39}], "in_r²SCAN": {"bader_charge_without_and_with_the_hole_e": [-0.45, 0.14], "species'_gain_of_bader_electrons_with_the_hole": 0.26, "correction_for_the_hole's_images_already_included_eV": 2.89}}, {"line": "O 1s", "atom": "O5", "which_is": "O in MoO2Cl2, bonded to Mo", "atoms_like_it_with_itself": 1, "bond_lengths_ang": {"Mo": [1.68]}, "height_over_the_clean_face's_outermost_heavy_atom_ang": 1.5, "binding_energy_eV": {"r²SCAN": 537.13, "HSE06": 537.3, "PBEsol": 537.1}, "shifts": [{"from": "the substrate's own line", "eV": {"r²SCAN": 1.48, "HSE06": 1.54, "PBEsol": 1.42}, "initial-state_part_in_r²SCAN_eV": 1.24, "final-state_part_in_r²SCAN_eV": 0.24}, {"from": "free MoO2Cl2's O bonded to Mo", "eV": {"r²SCAN": -1.26, "HSE06": -1.14, "PBEsol": -1.36}, "initial-state_part_in_r²SCAN_eV": 0.31, "final-state_part_in_r²SCAN_eV": -1.57}], "in_r²SCAN": {"bader_charge_without_and_with_the_hole_e": [-0.77, -0.51], "species'_gain_of_bader_electrons_with_the_hole": 0.31, "correction_for_the_hole's_images_already_included_eV": 2.72}}, {"line": "Ti 2p3/2", "atom": "Ti6", "which_is": "surface Ti bonded to 5 O, and to Cl of the species", "atoms_like_it_with_itself": 1, "bond_lengths_ang": {"O": [1.76, 1.91, 1.92, 1.96, 2.07], "species Cl": [2.54]}, "height_over_the_clean_face's_outermost_heavy_atom_ang": -1.6, "binding_energy_eV": {"r²SCAN": 463.44, "HSE06": 463.72, "PBEsol": 462.98}, "shifts": [{"from": "the substrate's own line", "eV": {"r²SCAN": -0.06, "HSE06": -0.12, "PBEsol": -0.06}, "initial-state_part_in_r²SCAN_eV": -0.16, "final-state_part_in_r²SCAN_eV": 0.1}], "in_r²SCAN": {"bader_charge_without_and_with_the_hole_e": [2.29, 2.09], "correction_for_the_hole's_images_already_included_eV": 2.38}}, {"line": "O 1s", "atom": "O7", "which_is": "surface O bonded to 2 Ti, and to Mo of the species", "atoms_like_it_with_itself": 1, "bond_lengths_ang": {"Ti": [2.01, 2.07], "species Mo": [1.93]}, "height_over_the_clean_face's_outermost_heavy_atom_ang": -0.9, "binding_energy_eV": {"r²SCAN": 536.47, "HSE06": 536.59, "PBEsol": 536.5}, "shifts": [{"from": "the substrate's own line", "eV": {"r²SCAN": 0.82, "HSE06": 0.83, "PBEsol": 0.81}, "initial-state_part_in_r²SCAN_eV": 0.59, "final-state_part_in_r²SCAN_eV": 0.23}], "in_r²SCAN": {"bader_charge_without_and_with_the_hole_e": [-1.15, -0.75], "correction_for_the_hole's_images_already_included_eV": 2.56}}, {"line": "Ti 2p3/2", "atom": "Ti8", "which_is": "surface Ti bonded to 5 O, and to O of the species", "atoms_like_it_with_itself": 1, "bond_lengths_ang": {"O": [1.88, 1.9, 1.9, 1.93, 2.01], "species O": [2.19]}, "height_over_the_clean_face's_outermost_heavy_atom_ang": -1.7, "binding_energy_eV": {"r²SCAN": 463.67, "HSE06": 464.0, "PBEsol": 463.19}, "shifts": [{"from": "the substrate's own line", "eV": {"r²SCAN": 0.17, "HSE06": 0.16, "PBEsol": 0.16}, "initial-state_part_in_r²SCAN_eV": 0.11, "final-state_part_in_r²SCAN_eV": 0.06}], "in_r²SCAN": {"bader_charge_without_and_with_the_hole_e": [2.31, 2.1], "correction_for_the_hole's_images_already_included_eV": 2.4}}, {"line": "Ti 2p3/2", "atom": "Ti9", "which_is": "surface Ti bonded to 6 O", "atoms_like_it_with_itself": 1, "bond_lengths_ang": {"O": [1.81, 1.83, 1.96, 1.99, 2.1, 2.12]}, "height_over_the_clean_face's_outermost_heavy_atom_ang": -1.5, "binding_energy_eV": {"r²SCAN": 463.36, "HSE06": 463.64, "PBEsol": 462.9}, "shifts": [{"from": "the substrate's own line", "eV": {"r²SCAN": -0.14, "HSE06": -0.2, "PBEsol": -0.13}, "initial-state_part_in_r²SCAN_eV": -0.41, "final-state_part_in_r²SCAN_eV": 0.27}], "in_r²SCAN": {"bader_charge_without_and_with_the_hole_e": [2.34, 2.14], "correction_for_the_hole's_images_already_included_eV": 2.4}}], "agreement_of_the_functionals": {"shifts_whose_sign_they_agree_on": 10, "shifts_whose_sign_they_disagree_on": 0, "other_shifts_within_0.1_eV_of_zero_in_one_or_more": 1, "their_mean_span": "0.12 eV, or 11% of the shifts' mean size"}, "clean_face's_top_atoms'_binding_energies_in_r²SCAN_eV": ["O bonded to H and Ti, 0.1 Å deep: 536.17", "O bonded to H and Ti, 0.1 Å deep: 536.97", "Ti bonded to 5 O, 1.7 Å deep: 463.21", "O bonded to 2 Ti, 0.9 Å deep: 535.73", "O bonded to 3 Ti, 1.9 Å deep: 535.79", "O bonded to 3 Ti, 3.5 Å deep: 535.63"], "structure": {"about": "In Å, with z along the outward normal. The atoms with lines are numbered, and the rest of the species and the slab's nearest atoms follow.", "cell_ang": [[11.325, 0.0, 0.0], [0.0, 11.325, 0.0], [0.0, 0.0, 24.0]], "atoms": ["Mo1 0.00 0.00 0.00", "Cl2 0.39 -2.47 -0.11", "O3 0.30 1.65 -0.48", "Cl4 1.28 -0.09 1.87", "O5 -1.61 -0.03 0.46", "Ti6 0.27 -2.28 -2.64", "O7 0.19 -0.35 -1.89", "Ti8 0.27 1.51 -2.66", "Ti9 0.25 -5.85 -2.49", "O 0.28 -4.03 -2.50", "O 0.25 -6.01 -0.66", "O 0.26 1.60 -4.54", "O 2.13 1.29 -3.00", "O 0.28 3.37 -2.27", "O 2.12 -2.06 -3.02", "O -1.60 -2.10 -3.02", "O -1.63 1.37 -2.99", "H 0.32 3.42 -1.30", "O 0.26 -2.13 -4.60", "O -1.64 -5.94 -2.96", "O 2.19 -5.96 -2.94", "O 0.27 -6.08 -4.57", "H -3.12 1.68 -0.17", "H 0.26 -5.25 -0.07", "Ti 2.13 -2.21 -4.98", "Ti -1.60 -2.20 -4.99", "Ti 2.20 1.55 -4.96", "Ti -1.68 1.57 -4.96", "Ti -1.61 -6.02 -4.92", "Ti 2.13 -6.03 -4.92", "O -3.52 -0.54 -1.93", "O -3.44 2.12 -0.96"]}, "run_times": ["the ground state of a slab in VASP, in PBEsol and then r²SCAN, with its answer to a field (131 atoms): 1,700 s on 16 vCPUs (AMD EPYC).", "the ground state of a slab in VASP, in PBEsol and then r²SCAN and then HSE06 (131 atoms): 5,405 s on 16 vCPUs (AMD EPYC).", "a core hole of a slab in VASP, in PBEsol and then r²SCAN, 9 runs (131 atoms): 596 to 1,233 s each on 16 vCPUs (AMD EPYC).", "a core hole of a slab in VASP, in PBEsol and then r²SCAN and then HSE06, 9 runs (131 atoms): 1,932 to 3,404 s each on 16 vCPUs (AMD EPYC, Intel Xeon)."]}